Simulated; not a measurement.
{"formula": "KNaMgH4", "space_group": "Cmcm", "property": "effective masses", "method": {"name": "r²SCAN without spin–orbit coupling or phonons, as the bare bands' conductivity masses, averaged over each edge's carriers at 300 K", "program": "The DFT code and BoltzTraP2 26.3.1", "known_error": "In our tests against HSE06 with spin–orbit coupling, r²SCAN's mean masses were 8% off for the electrons of 12 semiconductors and 13% off for the holes of nine, which were mostly too light."}, "notes": ["A carrier's mass is the harmonic mean over directions.", "The distance to the next band is the least at one k-point, among the states within 0.1 eV of the edge.", "Coordinates of k are in the reciprocal axes of the conventional cell.", "The remaining notes are on the crystal's structure and ground state.", "The gap in r²SCAN is typically 20 to 30% too narrow, by our tests."], "caution": "Some of these results are doubtful; see the notes after them.", "structure": {"cell": {"a": 5.505, "b": 12.871, "c": 5.51}, "sites": [["K", "4c", 0, 0.1004, 0.25], ["Na", "4c", 0, 0.3911, 0.25], ["Mg", "4c", 0, 0.749, 0.25], ["H", "4c", 0, 0.5894, 0.25], ["H", "4c", 0, 0.9001, 0.25], ["H", "8d", 0.25, 0.25, 0]], "relaxed_in": "r²SCAN", "starting_structure": "a calculated one from the Alexandria database"}, "values": {"electron_mass_mₑ": 0.58, "electron_masses_by_direction_mₑ": {"along a": 0.5, "along c": 0.6, "along b": 0.68}, "electron_density_of_states_mass_mₑ": 0.99, "effective_density_of_conduction_states_at_300_K_per_cm3": 2.5e+19, "conduction_bottom_at": "near k = (0, 0, 0.39)", "distance_to_the_next_conduction_band_eV": 0.0, "hole_mass_mₑ": 1.5, "hole_masses_by_direction_mₑ": {"along a": 1.3, "along c": 1.4, "along b": 1.8}, "hole_density_of_states_mass_mₑ": 4.9, "effective_density_of_valence_states_at_300_K_per_cm3": 2.8e+20, "valence_top_at": "near k = (0.35, 1, 0.34)", "distance_to_the_next_valence_band_eV": 0.0}, "ground_state": {"method": "r²SCAN", "program": "dft", "energy_above_hull_meV_per_atom": 37, "magnetic_order": "none"}, "notes_on_the_results": {"notes": ["HSE06 puts the valence top at Γ, so the holes' masses may differ from these."]}, "run_times": {"this_property": ["r²SCAN single point with band energies, 2 runs (14 atoms, 48 k-points): 9 s (bands at 62 k-points) and 9 s (bands at 2 k-points) on 4 vCPUs (Intel Xeon).", "r²SCAN single point with band energies, 5 runs (14 atoms, 48 k-points): from 6 s (bands at 215 k-points) to 14 s (bands at 320 k-points) on 16 vCPUs (Intel Xeon), summing to 43 s.", "BoltzTraP2, band interpolation and Boltzmann transport (14 atoms, 4 bands, 762 irreducible k-points): 36 s on 4 vCPUs (AMD EPYC).", "Together these used 15 vCPU-minutes."]}}